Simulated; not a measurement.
{"formula": "La12Co6Al", "space_group": "Im-3", "property": "electric field gradients and quadrupole couplings", "method": {"name": "r²SCAN", "program": "dft", "known_error": "In our tests on 74 crystals, none a known magnet or with a U, 83 quadrupole couplings lay typically 10% from the measured ones, but small ones can be far off, and in four salts with nearly degenerate d orbitals Fe's Mössbauer splittings were mostly 1.6 to 3 times too large."}, "notes": ["The gradients are for atoms at rest. Vzz is the tensor's principal value of largest size. A coupling is the size of eQVzz/h, for the isotope's tabulated quadrupole moment Q (Stone, IAEA, INDC(NDS)-0833, 2021).", "The remaining notes are on the crystal's structure and ground state.", "r²SCAN puts the magnetic metals Cr, Fe and Co too low in energy beside many of their compounds, so one that has been made can seem unstable, most of all where that element is among its competing phases.", "r²SCAN can give a metal moments that are too large, or that the real one lacks, and can choose the wrong order."], "caution": "Some of these results are doubtful; see the notes after them.", "values": {"sites": {"La": {"Vzz_1e21_V_per_m2": 7.18, "asymmetry": 0.92, "isotope": "139La", "quadrupole_coupling_size_MHz": 35.8, "highest_NQR_line_MHz": 6.97}, "Co": {"Vzz_1e21_V_per_m2": -3.26, "asymmetry": 0.02, "Vzz_axis": "along ⟨100⟩", "isotope": "59Co", "quadrupole_coupling_size_MHz": 33.1, "highest_NQR_line_MHz": 7.1}, "Al": {"Vzz_1e21_V_per_m2": 0.02}}}, "structure": {"cell": {"a": 10.159}, "sites": [["La", "24g", 0, 0.1904, 0.3084], ["Co", "12e", 0.1113, 0, 0.5], ["Al", "2a", 0, 0, 0]], "relaxed_in": "r²SCAN", "starting_structure": "a calculated one from the Alexandria database"}, "ground_state": {"method": "r²SCAN", "program": "dft", "energy_above_hull_meV_per_atom": 71, "magnetic_order": "ferrimagnetic", "kind_of_order_is_decided_in_this_method": false}, "notes_on_the_results": {"notes": ["Among the atoms of Co, Vzz lies along 3 different directions.", "By Löwdin's projections, Co's d orbitals hold 7.93 electrons, and dxy + dx²−y² − (dxz + dyz)/2 − dz² is 0.00, with z along the axis of Vzz. These counts move charge from anions to cations, so they compare only between sites with like neighbours, and to about 0.03 electron. A positive imbalance makes Vzz more positive, but uneven p orbitals, which aren't counted, often outweigh it.", "At La and Al, a coarser mesh of k-points may change the gradient by up to a quarter, or by 0.04 × 10²¹ V/m² where it is small.", "At Al the asymmetry comes out as 0.78, and 27Al's coupling and highest NQR line as 0.067 and 0.018 MHz. Only Vzz is given as a value, and it shows only that the gradient is near zero, since in a metal so small a one may be mostly the k-mesh's noise.", "The gradients are those of the magnetic state, whose order, uneven filling of the orbitals or slight distortion can give a site a gradient or an asymmetry that the structure's symmetry forbids. Where it makes a site's atoms differ, the largest is given. Vzz runs from −3.26 to −2.21 at Co and from +6.88 to +7.18 at La. An NQR line leaves out the hyperfine field of that order, which would split it.", "Where the asymmetry is near 1, Vzz's sign and axis say little.", "The remaining notes are on the crystal's structure and ground state.", "The magnetic order is undecided, since the lowest states are too close to rank with confidence.", "A non-collinear magnetic order, of which none was calculated, is likely to be lower."]}, "run_times": {"this_property": ["r²SCAN single point with electric field gradients, 2 runs (19 atoms, spin-polarised): 2.4 min (6×6×6 k-mesh) and 4.2 min (8×8×8 k-mesh) on 16 vCPUs (AMD EPYC).", "r²SCAN single point (19 atoms, 6×6×6 k-mesh, spin-polarised): 2.6 min on 16 vCPUs (AMD EPYC).", "Together these used 2.5 vCPU-hours."]}}